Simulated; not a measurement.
{"material": "amorphous SiO₂/largely crystalline HfO₂ with an oxide layer of 50% Pm and 50% Zr, at 3.6×10¹⁴ cations/cm²", "family": "thinner and thicker dipole layers between amorphous silica and largely crystalline hafnia", "design": {"dopant": "Pm", "codopant": "Zr", "share": 50, "cations": 4}, "added_cations_1e14_per_cm2": {"Pm": 1.81, "Zr": 1.81}, "method": "Learned potentials made this structure. NEP89 quenched the two films, and PET-MAD relaxed them, and then, with every mass set to 25 u, melted the middle of the stack at 5000 K, held it at 3200 K for 4.5 ps, cooled it to 1400 K in 9 ps and then to 100 K, and relaxed it. r²SCAN in our DFT code at 500 eV (PAW, Γ point, dipole correction) then relaxed it for up to 12 steps, towards 0.12 eV/Å. Atoms tagged 0 stayed where the potentials put them, and those tagged 2 moved as one body. The undoped stacks' and crystalline oxides' values were calculated beforehand in our DFT code, with the same PAW files. A threshold shift is the vacuum step of a blank, which is the same stack with a layer of HfO₂, less this stack's. The learned potential is poor for open 4f shells, so it melted La in place of Pm, and only the DFT relaxation tells the two apart. There Pm is trivalent, with its 4f electrons held in the core, so their levels are left out of the gap. The blank's layer has as many cations as this one. What HSE06 adds to the blank is taken from a blank with eight. No cell was tested for whether bonds still join the silica to the hafnia.", "check_against_measurements": "At this dose the method failed its check. With La, Al and Y, mean shifts from the blank were 0.165 V off, where predicting no shift gives 0.166, though the three came out in the measured order. From the stack with no layer, which wasn't the check's zero, they were 0.05 V off. The measured values were interpolated or scaled from other doses, and the other elements and quantities are unchecked at this one. No measured shift was compared for Pm. No measured shift was compared for Zr.", "limits": "There is no silicon channel, gate metal or fixed charge, and the layer was put at the interface by hand. The potentials have no explicit long-range electrostatics. PET-MAD's energies favour large dipoles more than r²SCAN's do, so it probably exaggerates differences between layers. The slab's free faces can set its gap. The melt's height is fixed by an assumed volume for each oxide, which the added thickness mostly repeats.", "note": "This is one small glass. Its step scatters from glass to glass by 0.6 to 1.2 V, depending on the layer, so only the mean of many is a prediction. A state's shares are as our DFT code divides it among the atoms, and another division would give other shares.", "caution": "Some of these results are doubtful; see the notes after them.", "zero_of_the_shifts": "The blank only adds HfO₂ to HfO₂, which should shift nothing, yet its vacuum step lies 0.21 ± 0.05 V from that of the stack with no layer, for an unknown cause. So the zero of these shifts is unsure by about that much, and those from the blank were mostly more negative than the measured ones.", "threshold_shift_of_all_cells_V": {"mean": -0.258, "standard_error": 0.069, "cells": 127, "mean_from_the_stack_with_no_layer": -0.045}, "r2SCAN": {"vacuum_step_hafnia_less_silica_eV": -0.893, "slab_gap_eV": 4.279, "highest_filled_state_shares": {"Si": 0.0, "O": 0.95, "Hf": 0.04, "Pm": 0.01, "Zr": 0.0}, "lowest_empty_state_shares": {"Si": 0.01, "O": 0.35, "Hf": 0.13, "Pm": 0.01, "Zr": 0.5}, "threshold_shift_V": -0.039, "largest_force_left_eV_per_angstrom": 0.47, "dopants": {"Pm": {"effective_coordination_number": 5.54, "oxygen_bond_angstrom": 2.372, "share_of_its_oxygens_on_Si": 0.5, "share_of_its_oxygens_on_Hf": 0.67}, "Zr": {"effective_coordination_number": 5.46, "oxygen_bond_angstrom": 2.096, "share_of_its_oxygens_on_Si": 0.4, "share_of_its_oxygens_on_Hf": 0.7}}, "Si_O_Si_bridges": 43, "oxygens_on_one_Si": 10, "O_O_bonds": 0}, "structure_from_the_learned_potentials": {"cell_angstrom": [10.5, 10.5, 27.0], "elements": "Si O Si O O Si Si O Si O O O O Si O Si O O O O Si O Si O O Si Si Si O O O O Si O O Si O O O Si O O O Si O Si O O O O O O O Si Si O O O O O O O Si Si Si O Si O O Si O O O Hf O O O Hf Hf O Hf O O O O O O O O O O Hf O O O Hf O O O Hf O O O O O Hf O O O Hf O Hf O Hf Hf O Hf O O O O O Hf Hf O Hf Hf O O O Hf O Hf Hf O O Hf O O O Hf O Hf Hf O Pm Pm O O O O Zr O O Zr", "tags": "00001100011011111111101000011110101011010100110101001100111000000000110012211121221212212221111111212211222122122122121112221111221221122122211111111111111", "positions_angstrom": [[4.75, 7.036, 8.441], [2.42, 5.132, 5.695], [0.911, 1.338, 5.96], [9.968, 1.146, 5.191], [8.232, 0.643, 11.863], [7.499, 5.809, 9.057], [4.015, 5.354, 6.073], [6.361, 6.863, 8.651], [9.177, 10.267, 5.624], [10.192, 8.448, 9.419], [7.204, 0.84, 14.401], [8.077, 5.046, 7.794], [1.259, 5.443, 12.681], [4.403, 0.423, 11.087], [7.346, 4.567, 10.099], [1.148, 7.057, 12.651], [2.239, 4.265, 10.507], [10.323, 7.483, 11.826], [4.725, 0.904, 9.531], [2.202, 8.598, 9.341], [1.28, 4.614, 9.232], [4.184, 5.686, 7.682], [3.183, 8.164, 10.555], [8.884, 2.545, 7.906], [4.571, 6.675, 5.285], [6.017, 2.934, 6.048], [1.333, 4.062, 6.289], [8.376, 1.395, 10.482], [2.448, 7.647, 11.889], [8.433, 4.3, 14.454], [3.001, 1.126, 11.504], [9.097, 10.41, 7.264], [8.886, 4.362, 10.682], [2.568, 8.235, 5.304], [5.472, 0.518, 12.326], [8.727, 3.839, 6.933], [0.708, 0.548, 13.029], [7.162, 1.262, 9.453], [7.56, 3.459, 5.843], [9.314, 7.802, 10.601], [10.188, 4.301, 6.295], [6.431, 5.528, 13.125], [1.618, 2.688, 5.454], [0.97, 7.788, 8.657], [1.23, 6.213, 8.902], [2.109, 1.278, 12.866], [4.386, 8.223, 7.381], [8.77, 2.816, 11.182], [6.209, 0.022, 7.3], [9.7, 0.854, 9.712], [0.701, 8.116, 7.122], [10.209, 9.089, 5.104], [10.246, 4.283, 9.749], [2.273, 4.25, 12.164], [6.171, 10.5, 5.67], [0.667, 1.459, 7.56], [8.763, 6.482, 9.822], [3.614, 4.37, 13.005], [4.122, 7.018, 9.911], [5.818, 1.536, 5.208], [7.659, 10.104, 5.094], [1.819, 3.884, 7.81], [4.148, 8.184, 5.758], [5.887, 1.155, 8.41], [1.2, 8.951, 5.818], [4.926, 4.071, 5.655], [9.696, 1.158, 8.15], [5.078, 9.391, 5.169], [8.982, 5.146, 12.097], [8.04, 5.436, 13.373], [1.77, 10.483, 5.83], [5.759, 2.565, 7.619], [9.577, 6.565, 16.447], [4.291, 2.494, 21.482], [0.291, 9.498, 19.893], [6.79, 4.393, 18.256], [5.85, 8.766, 13.785], [2.677, 7.777, 16.199], [6.957, 7.744, 20.379], [3.098, 0.86, 14.108], [4.294, 5.992, 21.481], [3.148, 0.744, 21.904], [1.494, 0.744, 18.168], [5.59, 7.742, 21.851], [8.23, 6.97, 13.99], [0.293, 5.996, 19.893], [5.541, 9.496, 19.895], [6.577, 5.866, 16.067], [0.338, 4.244, 21.848], [8.067, 2.494, 20.09], [8.069, 5.994, 20.088], [5.305, 2.462, 17.727], [4.382, 4.277, 17.329], [6.552, 7.769, 18.274], [6.697, 0.705, 18.268], [5.488, 6.018, 17.82], [1.838, 5.938, 16.305], [4.116, 0.707, 17.971], [8.397, 4.244, 21.901], [0.43, 5.836, 17.741], [5.538, 2.495, 19.895], [3.149, 7.745, 21.903], [4.491, 1.891, 15.835], [3.994, 6.686, 15.01], [0.288, 2.493, 19.891], [9.543, 2.493, 21.478], [3.147, 4.245, 21.906], [4.069, 7.605, 17.649], [5.589, 4.243, 21.851], [9.546, 9.493, 21.482], [6.403, 9.858, 16.189], [9.542, 5.993, 21.478], [0.341, 0.745, 21.85], [7.994, 4.215, 16.458], [1.706, 4.244, 20.377], [2.819, 9.495, 20.091], [2.755, 0.714, 16.392], [5.542, 5.994, 19.894], [9.345, 2.224, 15.971], [9.544, 4.22, 17.678], [1.458, 4.133, 18.294], [8.4, 0.746, 21.906], [4.293, 9.494, 21.48], [6.956, 0.744, 20.38], [4.182, 9.33, 10.954], [0.179, 9.662, 17.823], [5.847, 6.865, 14.436], [9.179, 9.346, 16.508], [2.816, 2.495, 20.093], [2.82, 5.993, 20.091], [5.291, 9.431, 17.765], [5.589, 0.746, 21.853], [1.706, 0.743, 20.376], [9.668, 8.003, 15.026], [9.466, 0.824, 18.05], [8.068, 9.494, 20.097], [1.708, 7.744, 20.377], [6.904, 2.55, 16.51], [8.399, 7.741, 21.905], [0.34, 7.745, 21.849], [6.955, 4.244, 20.377], [1.615, 2.391, 16.128], [7.956, 0.678, 16.601], [0.217, 2.496, 17.653], [1.0, 7.617, 14.181], [9.474, 1.851, 13.607], [3.118, 4.164, 15.286], [3.974, 9.541, 15.898], [1.436, 9.511, 16.206], [1.556, 2.881, 12.802], [1.237, 7.777, 18.153], [5.24, 0.282, 14.526], [8.014, 8.541, 11.15], [9.047, 9.532, 13.885], [7.476, 9.568, 12.775]]}, "structure_after_r2SCAN": {"cell_angstrom": [10.5, 10.5, 27.0], "elements": "Si O Si O O Si Si O Si O O O O Si O Si O O O O Si O Si O O Si Si Si O O O O Si O O Si O O O Si O O O Si O Si O O O O O O O Si Si O O O O O O O Si Si Si O Si O O Si O O O Hf O O O Hf Hf O Hf O O O O O O O O O O Hf O O O Hf O O O Hf O O O O O Hf O O O Hf O Hf O Hf Hf O Hf O O O O O Hf Hf O Hf Hf O O O Hf O Hf Hf O O Hf O O O Hf O Hf Hf O Pm Pm O O O O Zr O O Zr", "tags": "00001100011011111111101000011110101011010100110101001100111000000000110012211121221212212221111111212211222122122122121112221111221221122122211111111111111", "positions_angstrom": [[4.75, 7.036, 8.441], [2.42, 5.132, 5.695], [0.911, 1.338, 5.96], [9.968, 1.146, 5.191], [8.046, 0.524, 11.807], [7.509, 5.807, 9.057], [4.015, 5.354, 6.073], [6.361, 6.863, 8.651], [9.177, 10.267, 5.624], [10.194, 8.481, 9.384], [7.029, 0.682, 14.23], [8.077, 5.046, 7.794], [1.288, 5.507, 12.638], [4.256, 0.478, 10.998], [7.396, 4.545, 10.077], [1.072, 7.111, 12.6], [2.364, 4.391, 10.483], [10.275, 7.473, 11.74], [4.678, 0.957, 9.478], [2.202, 8.611, 9.296], [1.321, 4.623, 9.232], [4.184, 5.686, 7.682], [3.156, 8.195, 10.525], [8.884, 2.545, 7.906], [4.571, 6.675, 5.285], [6.017, 2.934, 6.048], [1.333, 4.062, 6.289], [8.351, 1.287, 10.465], [2.393, 7.726, 11.87], [8.172, 4.196, 14.296], [2.818, 1.144, 11.343], [9.097, 10.41, 7.264], [8.925, 4.261, 10.647], [2.568, 8.235, 5.304], [5.251, 0.585, 12.28], [8.727, 3.839, 6.933], [0.437, 1.146, 12.743], [7.158, 1.211, 9.415], [7.56, 3.459, 5.843], [9.276, 7.823, 10.522], [10.188, 4.301, 6.295], [6.413, 5.409, 12.688], [1.618, 2.688, 5.454], [0.97, 7.788, 8.657], [1.211, 6.215, 8.903], [1.996, 1.447, 12.733], [4.386, 8.223, 7.381], [8.722, 2.723, 11.138], [6.209, 0.022, 7.3], [9.69, 0.799, 9.701], [0.701, 8.116, 7.122], [10.209, 9.089, 5.104], [10.315, 4.21, 9.762], [2.509, 4.523, 12.122], [6.171, 10.5, 5.67], [0.667, 1.459, 7.56], [8.792, 6.484, 9.754], [3.805, 5.032, 12.956], [4.11, 7.033, 9.916], [5.818, 1.536, 5.208], [7.659, 10.104, 5.094], [1.819, 3.884, 7.81], [4.148, 8.184, 5.758], [5.887, 1.155, 8.41], [1.2, 8.951, 5.818], [4.926, 4.071, 5.655], [9.696, 1.158, 8.15], [5.078, 9.391, 5.169], [9.06, 5.04, 12.054], [7.938, 5.374, 13.177], [1.77, 10.483, 5.83], [5.759, 2.565, 7.619], [8.986, 6.301, 16.257], [3.929, 2.476, 21.223], [-0.072, 9.479, 19.635], [6.439, 4.495, 17.967], [5.601, 8.519, 13.544], [2.277, 7.776, 16.056], [6.595, 7.726, 20.12], [2.809, 0.675, 13.938], [3.931, 5.974, 21.222], [2.786, 0.726, 21.645], [1.181, 0.738, 17.922], [5.228, 7.724, 21.592], [8.13, 6.894, 13.758], [-0.069, 5.978, 19.634], [5.179, 9.478, 19.636], [6.084, 5.911, 15.66], [-0.024, 4.225, 21.589], [7.705, 2.476, 19.831], [7.707, 5.976, 19.829], [5.122, 2.437, 17.393], [4.073, 4.236, 17.021], [6.199, 7.725, 17.991], [6.359, 0.696, 18.013], [5.053, 6.069, 17.527], [1.363, 5.902, 16.069], [3.818, 0.732, 17.702], [8.035, 4.226, 21.642], [0.018, 5.727, 17.525], [5.176, 2.477, 19.636], [2.787, 7.727, 21.644], [4.352, 1.813, 15.54], [3.582, 6.642, 14.998], [-0.074, 2.475, 19.632], [9.18, 2.475, 21.219], [2.784, 4.226, 21.647], [3.644, 7.619, 17.564], [5.226, 4.225, 21.592], [9.183, 9.475, 21.223], [6.113, 9.815, 15.975], [9.18, 5.975, 21.22], [-0.021, 0.727, 21.592], [7.656, 4.553, 16.269], [1.344, 4.226, 20.119], [2.457, 9.477, 19.832], [2.47, 0.71, 16.144], [5.179, 5.975, 19.635], [9.388, 1.689, 15.691], [9.21, 4.043, 17.364], [1.109, 4.118, 18.049], [8.037, 0.728, 21.647], [3.931, 9.476, 21.221], [6.594, 0.726, 20.121], [4.144, 9.374, 10.87], [-0.158, 9.663, 17.6], [5.25, 6.55, 13.893], [8.839, 9.166, 16.39], [2.454, 2.477, 19.834], [2.458, 5.975, 19.832], [4.951, 9.421, 17.518], [5.227, 0.728, 21.594], [1.343, 0.725, 20.117], [9.417, 7.891, 14.919], [9.109, 0.769, 17.935], [7.706, 9.476, 19.839], [1.346, 7.726, 20.118], [6.851, 2.59, 16.311], [8.037, 7.723, 21.646], [-0.022, 7.727, 21.591], [6.593, 4.226, 20.118], [1.476, 2.463, 15.945], [7.701, 0.623, 16.398], [-0.074, 2.396, 17.392], [0.821, 7.644, 14.114], [8.973, 1.888, 13.51], [2.738, 4.265, 15.192], [3.675, 9.471, 15.726], [1.128, 9.544, 16.004], [2.164, 3.114, 12.918], [0.796, 7.726, 17.855], [4.979, 0.171, 14.353], [7.938, 8.521, 11.028], [8.943, 9.4, 13.76], [7.329, 9.392, 12.721]]}, "notes_on_the_results": {"known_limit": "Where our DFT code holds a lanthanide's 4f shell in the core, it uses pslibrary's PAW files with an added f projector. That projector was set by agreement with VASP, so a repeat in VASP isn't wholly independent. "}, "run_times": ["melt and quench of 2 cells with the learned potential PET-MAD, 64 runs (155 atoms): 2,363 to 4,359 s each on 4 vCPUs (AMD EPYC, Intel Xeon).", "r²SCAN relaxation in our DFT code, 127 runs (155 atoms): 109 to 729 s each on 16 vCPUs (AMD EPYC, Intel Xeon).", "HSE06 single point in our DFT code, 4 runs (155 atoms): 402 to 594 s each on 16 vCPUs (AMD EPYC)."]}